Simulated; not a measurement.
{"material": "amorphous SiO₂/largely crystalline HfO₂ with an oxide layer of Pm, at 3.6×10¹⁴ cations/cm²", "family": "thinner and thicker dipole layers between amorphous silica and largely crystalline hafnia", "design": {"dopant": "Pm", "codopant": null, "share": 50, "cations": 4}, "added_cations_1e14_per_cm2": {"Pm": 3.63}, "method": "Learned potentials made this structure. NEP89 quenched the two films, and PET-MAD relaxed them, and then, with every mass set to 25 u, melted the middle of the stack at 5000 K, held it at 3200 K for 4.5 ps, cooled it to 1400 K in 9 ps and then to 100 K, and relaxed it. r²SCAN in our DFT code at 500 eV (PAW, Γ point, dipole correction) then relaxed it for up to 12 steps, towards 0.12 eV/Å. Atoms tagged 0 stayed where the potentials put them, and those tagged 2 moved as one body. The undoped stacks' and crystalline oxides' values were calculated beforehand in our DFT code, with the same PAW files. A threshold shift is the vacuum step of a blank, which is the same stack with a layer of HfO₂, less this stack's. The learned potential is poor for open 4f shells, so it melted La in place of Pm, and only the DFT relaxation tells the two apart. There Pm is trivalent, with its 4f electrons held in the core, so their levels are left out of the gap. The blank's layer has as many cations as this one. What HSE06 adds to the blank is taken from a blank with eight. No cell was tested for whether bonds still join the silica to the hafnia.", "check_against_measurements": "At this dose the method failed its check. With La, Al and Y, mean shifts from the blank were 0.165 V off, where predicting no shift gives 0.166, though the three came out in the measured order. From the stack with no layer, which wasn't the check's zero, they were 0.05 V off. The measured values were interpolated or scaled from other doses, and the other elements and quantities are unchecked at this one. No measured shift was compared for Pm.", "limits": "There is no silicon channel, gate metal or fixed charge, and the layer was put at the interface by hand. The potentials have no explicit long-range electrostatics. PET-MAD's energies favour large dipoles more than r²SCAN's do, so it probably exaggerates differences between layers. The slab's free faces can set its gap. The melt's height is fixed by an assumed volume for each oxide, which the added thickness mostly repeats.", "note": "This is one small glass. Its step scatters from glass to glass by 0.6 to 1.2 V, depending on the layer, so only the mean of many is a prediction. A state's shares are as our DFT code divides it among the atoms, and another division would give other shares.", "caution": "Some of these results are doubtful; see the notes after them.", "zero_of_the_shifts": "The blank only adds HfO₂ to HfO₂, which should shift nothing, yet its vacuum step lies 0.21 ± 0.05 V from that of the stack with no layer, for an unknown cause. So the zero of these shifts is unsure by about that much, and those from the blank were mostly more negative than the measured ones.", "threshold_shift_of_all_cells_V": {"mean": -0.421, "standard_error": 0.082, "cells": 128, "mean_from_the_stack_with_no_layer": -0.207}, "r2SCAN": {"vacuum_step_hafnia_less_silica_eV": 0.032, "slab_gap_eV": 3.352, "highest_filled_state_shares": {"O": 0.94, "Si": 0.0, "Hf": 0.05, "Pm": 0.01}, "lowest_empty_state_shares": {"O": 0.58, "Si": 0.4, "Hf": 0.0, "Pm": 0.02}, "threshold_shift_V": -1.738, "largest_force_left_eV_per_angstrom": 0.086, "dopants": {"Pm": {"effective_coordination_number": 5.7, "oxygen_bond_angstrom": 2.396, "share_of_its_oxygens_on_Si": 0.41, "share_of_its_oxygens_on_Hf": 0.86}}, "Si_O_Si_bridges": 41, "oxygens_on_one_Si": 13, "O_O_bonds": 0}, "structure_from_the_learned_potentials": {"cell_angstrom": [10.5, 10.5, 28.0], "elements": "O O O O O Si Si O Si Si Si Si O O O O O O Si O O O Si O Si Si O Si Si O O O O O O Si O O O O Si O O O O Si Si Si O O O Si Si Si O O O O O O O Si O O O Si O O Si Si O O Hf Hf O Hf Hf O Hf O O O O O Hf O O O O Hf O O Hf Hf Hf Hf Hf O Hf O O Hf Hf O O O O O O O O Hf O O Hf O Hf O O O O O Hf O O Hf O O O O O Hf O O O O Hf O Hf O O O Hf O O O Pm Pm O Pm O O Pm O", "tags": "1110001010101101001111000100110001011100111010110101001111011100011100002121211222111211111221211111222121112222222222212111111221222111211212221111111111", "positions_angstrom": [[7.542, 0.467, 10.163], [1.125, 7.942, 9.518], [10.112, 0.485, 11.934], [3.056, 2.138, 5.302], [9.836, 2.84, 7.595], [6.588, 8.017, 8.552], [0.455, 7.177, 12.7], [6.633, 6.939, 7.347], [2.694, 8.256, 9.259], [5.746, 5.693, 6.859], [6.132, 3.641, 11.303], [9.728, 3.36, 6.04], [6.366, 7.526, 10.046], [1.172, 5.662, 16.594], [7.892, 8.933, 8.397], [1.822, 1.807, 12.054], [4.562, 0.267, 6.469], [6.863, 2.815, 7.535], [6.149, 6.6, 11.347], [10.085, 3.205, 11.67], [7.509, 2.952, 11.916], [4.631, 6.432, 11.972], [1.737, 2.535, 6.136], [1.404, 1.349, 7.212], [3.181, 6.99, 6.715], [0.932, 6.355, 9.955], [0.522, 5.616, 8.544], [4.098, 9.515, 7.336], [8.841, 3.532, 12.698], [10.156, 10.364, 14.652], [2.936, 9.624, 8.488], [5.341, 8.984, 8.225], [10.031, 4.957, 6.166], [9.232, 2.761, 14.052], [1.696, 6.51, 6.314], [0.371, 1.791, 11.361], [3.539, 8.297, 10.617], [2.078, 7.503, 12.563], [3.284, 7.019, 8.35], [5.412, 4.876, 8.221], [7.59, 6.204, 13.752], [0.49, 1.651, 9.727], [6.55, 5.119, 10.851], [1.871, 3.975, 6.904], [3.873, 1.018, 13.554], [6.883, 3.196, 5.94], [3.187, 6.99, 11.522], [2.582, 1.952, 13.504], [3.531, 8.483, 6.213], [0.521, 6.389, 14.11], [0.426, 2.668, 5.18], [9.559, 10.034, 13.164], [5.512, 3.273, 8.335], [0.095, 1.511, 8.167], [10.495, 6.388, 11.291], [8.106, 7.32, 14.823], [2.398, 5.89, 10.567], [10.055, 8.525, 12.754], [6.562, 4.777, 5.81], [5.73, 8.381, 15.583], [8.704, 5.105, 13.161], [8.285, 10.338, 8.991], [9.449, 0.382, 8.07], [4.343, 6.039, 6.135], [8.344, 2.953, 5.332], [7.212, 7.994, 16.046], [5.643, 2.864, 9.914], [7.178, 7.105, 12.45], [0.892, 5.282, 7.006], [4.426, 1.811, 6.093], [4.299, 2.592, 7.516], [5.72, 2.302, 5.245], [7.387, 1.722, 22.39], [1.148, 2.282, 18.593], [2.134, 0.578, 22.81], [0.281, 5.4, 18.432], [3.886, 1.729, 22.39], [5.76, 0.863, 15.348], [0.373, 8.463, 18.637], [2.131, 5.832, 22.817], [0.383, 2.982, 20.811], [9.134, 8.272, 22.759], [6.09, 4.636, 19.003], [3.408, 7.429, 17.074], [4.603, 1.694, 16.924], [5.638, 0.578, 22.813], [4.578, 3.582, 16.085], [5.258, 7.075, 18.934], [2.184, 9.458, 19.181], [7.493, 10.393, 18.546], [0.219, 3.434, 17.349], [0.381, 5.507, 21.003], [3.882, 6.982, 22.387], [2.062, 7.194, 15.532], [9.134, 9.64, 21.281], [4.543, 9.74, 14.79], [7.155, 6.491, 19.005], [1.902, 4.29, 19.204], [7.559, 3.182, 18.371], [9.417, 6.951, 18.647], [9.132, 5.83, 22.82], [0.383, 1.725, 22.39], [5.635, 9.643, 21.284], [7.706, 3.34, 16.487], [5.634, 5.834, 22.817], [8.959, 4.483, 19.178], [5.21, 9.317, 12.996], [7.189, 6.787, 17.108], [7.386, 0.257, 20.992], [5.633, 3.02, 22.764], [9.135, 3.017, 22.773], [2.133, 9.646, 21.281], [2.13, 8.273, 22.753], [0.383, 8.233, 20.8], [7.384, 6.979, 22.389], [0.383, 0.26, 20.995], [9.133, 4.389, 21.298], [7.393, 2.98, 20.811], [5.63, 8.274, 22.759], [6.098, 1.635, 18.187], [3.884, 8.234, 20.801], [5.073, 3.432, 12.466], [1.273, 10.348, 15.857], [6.333, 5.348, 14.245], [7.998, 10.415, 13.327], [4.546, 4.447, 14.298], [2.968, 2.296, 17.919], [7.388, 8.229, 20.803], [3.883, 5.506, 21.004], [3.423, 5.949, 14.801], [3.887, 0.26, 20.997], [5.634, 4.394, 21.295], [2.136, 3.019, 22.765], [3.772, 10.288, 16.888], [1.561, 6.863, 18.875], [9.148, 9.534, 19.236], [0.382, 6.981, 22.387], [5.672, 9.671, 19.143], [3.95, 8.735, 18.494], [9.132, 0.573, 22.811], [8.631, 1.479, 18.268], [7.386, 5.506, 21.003], [2.131, 4.392, 21.294], [3.886, 2.982, 20.808], [2.711, 3.563, 13.756], [0.701, 0.62, 17.563], [3.828, 5.289, 18.068], [0.638, 4.02, 15.055], [1.666, 1.606, 14.83], [6.031, 0.55, 12.193], [7.764, 9.412, 16.774], [0.75, 8.505, 16.628], [8.129, 1.309, 15.552], [2.579, 9.095, 14.816]]}, "structure_after_r2SCAN": {"cell_angstrom": [10.5, 10.5, 28.0], "elements": "O O O O O Si Si O Si Si Si Si O O O O O O Si O O O Si O Si Si O Si Si O O O O O O Si O O O O Si O O O O Si Si Si O O O Si Si Si O O O O O O O Si O O O Si O O Si Si O O Hf Hf O Hf Hf O Hf O O O O O Hf O O O O Hf O O Hf Hf Hf Hf Hf O Hf O O Hf Hf O O O O O O O O Hf O O Hf O Hf O O O O O Hf O O Hf O O O O O Hf O O O O Hf O Hf O O O Hf O O O Pm Pm O Pm O O Pm O", "tags": "1110001010101101001111000100110001011100111010110101001111011100011100002121211222111211111221211111222121112222222222212111111221222111211212221111111111", "positions_angstrom": [[7.492, 0.418, 10.159], [1.134, 7.904, 9.548], [10.185, 0.225, 11.834], [3.056, 2.138, 5.302], [9.836, 2.84, 7.595], [6.588, 8.017, 8.552], [0.472, 6.906, 12.664], [6.633, 6.939, 7.347], [2.693, 8.253, 9.275], [5.746, 5.693, 6.859], [6.256, 3.461, 11.256], [9.728, 3.36, 6.04], [6.407, 7.421, 10.008], [1.469, 5.111, 16.365], [7.892, 8.933, 8.397], [1.955, 1.452, 11.935], [4.562, 0.267, 6.469], [6.863, 2.815, 7.535], [6.2, 6.468, 11.298], [10.275, 2.972, 11.76], [7.665, 2.757, 11.772], [4.677, 6.311, 11.859], [1.737, 2.535, 6.136], [1.404, 1.349, 7.212], [3.181, 6.99, 6.715], [0.971, 6.301, 9.942], [0.522, 5.616, 8.544], [4.098, 9.515, 7.336], [8.94, 3.284, 12.671], [10.207, 10.1, 14.562], [2.936, 9.624, 8.488], [5.341, 8.984, 8.225], [10.031, 4.957, 6.166], [9.269, 2.517, 14.044], [1.696, 6.51, 6.314], [0.472, 1.55, 11.336], [3.529, 8.242, 10.632], [2.08, 7.306, 12.526], [3.284, 7.019, 8.35], [5.412, 4.876, 8.221], [7.671, 5.921, 13.645], [0.528, 1.573, 9.704], [6.584, 4.965, 10.828], [1.871, 3.975, 6.904], [4.02, 0.688, 13.392], [6.883, 3.196, 5.94], [3.228, 6.879, 11.483], [2.713, 1.582, 13.384], [3.531, 8.483, 6.213], [0.582, 6.001, 13.992], [0.426, 2.668, 5.18], [9.614, 9.786, 13.074], [5.512, 3.273, 8.335], [0.095, 1.511, 8.167], [10.51, 6.194, 11.233], [8.268, 6.982, 14.72], [2.443, 5.812, 10.488], [10.078, 8.262, 12.722], [6.562, 4.777, 5.81], [5.848, 7.968, 15.359], [8.782, 4.86, 13.032], [8.284, 10.334, 8.994], [9.449, 0.382, 8.07], [4.343, 6.039, 6.135], [8.344, 2.953, 5.332], [7.335, 7.687, 15.873], [5.666, 2.773, 9.868], [7.262, 6.893, 12.398], [0.892, 5.282, 7.006], [4.426, 1.811, 6.093], [4.299, 2.592, 7.516], [5.72, 2.302, 5.245], [7.488, 1.122, 22.148], [1.197, 1.76, 18.361], [2.235, -0.022, 22.567], [0.409, 4.859, 18.169], [3.987, 1.129, 22.148], [5.884, 0.532, 15.146], [0.479, 7.914, 18.399], [2.232, 5.232, 22.575], [0.484, 2.382, 20.569], [9.235, 7.672, 22.517], [6.132, 4.132, 18.806], [3.55, 6.929, 16.837], [4.731, 1.291, 16.792], [5.74, -0.022, 22.571], [4.535, 3.297, 16.074], [5.288, 6.538, 18.724], [2.293, 8.892, 18.94], [7.599, 9.931, 18.356], [0.329, 2.901, 17.032], [0.482, 4.907, 20.761], [3.982, 6.382, 22.145], [2.209, 6.759, 15.323], [9.235, 9.04, 21.039], [4.69, 9.362, 14.597], [7.159, 6.028, 18.847], [1.997, 3.716, 18.962], [7.588, 2.701, 18.188], [9.594, 6.38, 18.387], [9.232, 5.23, 22.578], [0.484, 1.125, 22.148], [5.736, 9.043, 21.042], [7.488, 2.872, 16.31], [5.734, 5.234, 22.575], [9.111, 3.872, 18.939], [5.377, 9.062, 12.799], [7.337, 6.582, 17.03], [7.487, -0.343, 20.75], [5.734, 2.42, 22.522], [9.236, 2.417, 22.531], [2.234, 9.046, 21.039], [2.232, 7.673, 22.511], [0.484, 7.633, 20.558], [7.485, 6.379, 22.147], [0.484, -0.34, 20.753], [9.234, 3.789, 21.056], [7.494, 2.38, 20.569], [5.731, 7.674, 22.517], [6.133, 1.134, 18.139], [3.986, 7.634, 20.559], [5.257, 3.088, 12.441], [1.363, 9.906, 15.694], [6.427, 5.052, 14.141], [8.071, 10.226, 13.237], [4.668, 4.096, 14.246], [3.006, 1.676, 17.697], [7.49, 7.629, 20.561], [3.984, 4.906, 20.762], [3.557, 5.644, 14.398], [3.988, -0.34, 20.755], [5.735, 3.794, 21.053], [2.237, 2.419, 22.523], [4.002, 9.843, 16.725], [1.711, 6.295, 18.625], [9.234, 8.989, 18.981], [0.483, 6.381, 22.145], [5.827, 9.081, 18.908], [4.068, 8.257, 18.234], [9.234, -0.027, 22.569], [8.685, 1.012, 17.894], [7.487, 4.906, 20.761], [2.232, 3.792, 21.052], [3.987, 2.382, 20.566], [2.841, 3.184, 13.657], [0.763, 0.045, 17.429], [3.829, 4.857, 17.938], [0.825, 3.56, 14.867], [1.788, 1.199, 14.685], [6.146, 0.441, 12.235], [7.858, 9.135, 16.497], [0.844, 8.026, 16.382], [8.211, 0.932, 15.434], [2.727, 8.717, 14.688]]}, "notes_on_the_results": {"known_limit": "Where our DFT code holds a lanthanide's 4f shell in the core, it uses pslibrary's PAW files with an added f projector. That projector was set by agreement with VASP, so a repeat in VASP isn't wholly independent. "}, "run_times": ["melt and quench of 2 cells with the learned potential PET-MAD, 64 runs (154 atoms): 2,827 to 5,290 s each on 4 vCPUs (AMD EPYC).", "r²SCAN relaxation in our DFT code, 128 runs (154 atoms): 116 to 854 s each on 16 vCPUs (AMD EPYC, Intel Xeon).", "HSE06 single point in our DFT code, 4 runs (154 atoms): 492 to 603 s each on 16 vCPUs (AMD EPYC)."]}